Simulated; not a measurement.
{"formula": "CoGe", "space_group": "P2_13", "property": "a calculation that gave no result", "of": {"calculation": "quasi-harmonic phonons", "settings": {"functional": "r2SCAN", "axes": false}}, "method": {"name": "quasi-harmonic phonons, for the crystal as relaxed in r²SCAN", "program": "dft"}, "notes": ["The remaining notes are on the crystal's structure and ground state.", "A real form can lie above another if it is made at high pressure or temperature. DFT can also misrank two forms, as r²SCAN puts rutile above anatase, and hcp Co above bcc.", "r²SCAN puts the magnetic metals Cr, Fe and Co too low in energy beside many of their compounds, so one that has been made can seem unstable, most of all where that element is among its competing phases."], "caution": "Some of these results are doubtful; see the notes after them.", "structure": {"cell": {"a": 4.587}, "sites": [["Co", "4a", 0.1138, 0.1138, 0.1138], ["Ge", "4a", 0.4103, 0.4103, 0.4103]], "relaxed_in": "r²SCAN", "starting_structure": "a calculated one from the Materials Project"}, "ground_state": {"method": "r²SCAN", "program": "dft", "energy_above_hull_meV_per_atom": 84, "magnetic_order": "antiferromagnetic", "kind_of_order_is_decided_in_this_method": false}, "notes_on_the_results": {"notes": ["The expansion isn't settled, since in at least one of its runs a moment ended 0.4 μB from its value in the relaxed crystal, because either the moments are delicate or that run settled in another magnetic state.", "The remaining notes are on the crystal's structure and ground state.", "The crystal lies 84 meV per atom above another structure of this formula, one built by analogy with a form of NiGe, in space group Pnma.", "The magnetic order is undecided, since the lowest states are too close to rank with confidence. DFT often gives a metal weak moments that the real one lacks, so this one's may not be real.", "In its magnetic order, a distortion strains the crystal by up to 0.5% and shifts atoms by up to 0.02 Å, which is averaged out in the structure that is given."]}, "run_times": {"this_calculation": ["The learned potential PET-OMat, relaxation, and quasi-harmonic phonons in supercells (8-atom unit cell): 82 s on 4 vCPUs (AMD EPYC).", "r²SCAN single point (16 atoms, 8×8×8 k-mesh, spin-polarised): 56 s on 16 vCPUs (AMD EPYC).", "r²SCAN single point, 18 runs (16 atoms, 8×8×8 k-mesh, spin-polarised, 525 eV cutoff): 43 s to 2.7 min each on 16 vCPUs, summing to 27 min.", "Together these used 7.6 vCPU-hours."]}}